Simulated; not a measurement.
{"material": "amorphous Sn₃₇In₃₁Si₂₃Hf₉ oxide", "nominal_atomic_percent": {"Hf": 3.16, "In": 10.9, "O": 64.85, "Si": 8.08, "Sn": 13.01}, "how_its_cells_were_made": "The learned potential PET-MAD-S 1.6 cooled 6 melts of about 100 atoms (starting temperature 3300 to 4100 K) at 74 to 91 K/ps, with its pressure corrected to DFT's, to 45% of their starting temperature, and then to 300 K in a few ps. VASP, in r²SCAN+rVV10 without spin, then relaxed each glass's atoms and volume at 0 K. Springs kept the hot anions from pairing. So fast a quench leaves more disorder than a real glass has, and the composition may really crystallise or unmix.", "cells": 6, "density": {"method": "The volume that VASP's r²SCAN+rVV10 gave after the learned potential's quench.", "known_error": "It was 4% from the measured density (root mean square) in 45 oxide glasses and dense films.", "g_per_cm3": 6.02}, "thermal_conductivity": {"method": "Calculated by the harmonic theory of Allen and Feldman, in r²SCAN+rVV10 without spin, by our plane-wave PAW DFT code. That relaxed each cell's atoms again at its volume, to 0.003 eV/Å, and found its force constants by perturbation theory, at 500 eV and Γ. They were interpolated to 4×4×4 wavevectors, with the long-ranged forces of the Born charges. A mode's diffusivity sums its couplings to the others by the heat flux, and we gave that sum's delta function a Gaussian's standard deviation of 1.1 to 1.2 meV, which is four spacings of the lower half of the modes. The modes have Bose–Einstein statistics, and the structure is frozen at every temperature. Anharmonicity, the long free paths of sound waves, any electrons' heat and a film's interfaces are left out.", "known_error": "It usually reads low, and it failed its check on films. For about 55 bulk oxide glasses at room temperature, it gave a median 0.8 of the measured value, and 0.65 to 1.1 for eight in ten. About a quarter of those were measured as diffusivities, which we multiplied by our own heat capacities. For 19 oxide and nitride films the median was 0.8 too, but that range was 0.5 to 1.6, and it predicted the changes between one laboratory's films no better than assuming none. In–Zn and In–Ga–Zn oxides read 0.45 to 0.75, and no oxide of Hf or Zr could be checked. Other temperatures are nearly unchecked, and the cold values can be much lower still, as Si₃N₄'s was at 100 K.", "numerical_tests": "In tests on three to fourteen oxide cells each, other k-points, a higher cutoff or HSE06 moved the value at 300 K by under 2%. Twice the atoms moved Al₂O₃'s by 2%, and SiO₂'s by −1 ± 8%. VASP's force constants, with our own sum, agreed within 3% in two cells.", "at_300_k_w_per_m_k": 0.687, "its_standard_error_over_the_cells": 0.01, "by_cell_at_300_k_w_per_m_k": {"1": 0.673, "2": 0.703, "3": 0.646, "4": 0.673, "5": 0.729, "6": 0.7}, "thermal_diffusivity_at_300_k_mm2_per_s": 0.293, "by_temperature_w_per_m_k": {"100 K": 0.385, "150 K": 0.506, "200 K": 0.589, "250 K": 0.647, "300 K": 0.687, "400 K": 0.738, "500 K": 0.767, "600 K": 0.784}}, "minimum_thermal_conductivity": {"method": "Cahill and Pohl's formula, for comparison, with the speeds of sound from Voigt's averages of VASP's r²SCAN+rVV10 elastic constants. For those a learned potential proposed how the ions follow a strain.", "known_error": "For about 75 oxides and nitrides, the value at 300 K was a median 1.0 times the measured one, and 0.7 to 1.6 for eight in ten. Such cells' Young's moduli average about a fifth under the measured ones, so the speeds are probably a tenth low.", "longitudinal_and_transverse_speeds_km_per_s": [5.08, 2.66], "at_300_k_w_per_m_k": 0.94, "at_high_temperature_w_per_m_k": 1.1}, "thermodynamics": {"method": "Our harmonic sums over the same r²SCAN+rVV10 modes of our DFT code, at constant volume.", "known_error": "They weren't checked against measurements. They leave out anharmonicity, expansion, the glass transition and the configurational entropy.", "heat_capacity_j_per_g_k": {"100 K": 0.163, "150 K": 0.243, "200 K": 0.305, "250 K": 0.353, "300 K": 0.39, "400 K": 0.439, "500 K": 0.469, "600 K": 0.487}, "vibrational_entropy_at_300_k_j_per_k_and_mole_of_atoms": 19.2, "zero_point_energy_mev_per_atom": 74.7}, "vibrations": {"method": "Our sums over the same harmonic r²SCAN+rVV10 modes and Allen–Feldman diffusivities of our DFT code, with the cells pooled. A participation ratio is 1 where all atoms share a mode's energy equally.", "known_error": "They weren't checked against measurements. In four cells of various glasses, VASP's wavenumbers agreed within about 5 cm⁻¹ (root mean square). So small a cell describes the lowest band poorly, and overstates a localised mode's participation ratio.", "columns": ["per cent of the modes", "their mean diffusivity in mm²/s", "per cent of the conductivity at 300 K", "their mean participation ratio at Γ", "per cent of the infrared intensity at Γ, by the Born charges of every cell"], "by_wavenumber_per_cm": {"0 to 100": [9.0, 0.565, 23.8, 0.23, 1.0], "100 to 200": [18.5, 0.381, 31.9, 0.32, 4.8], "200 to 300": [15.8, 0.257, 17.1, 0.37, 11.5], "300 to 400": [11.9, 0.198, 8.9, 0.29, 11.4], "400 to 500": [12.0, 0.203, 7.9, 0.26, 17.6], "500 to 600": [11.1, 0.206, 6.3, 0.25, 14.7], "600 to 700": [7.9, 0.158, 2.8, 0.17, 8.5], "700 to 800": [4.0, 0.072, 0.5, 0.07, 4.6], "800 to 900": [3.9, 0.067, 0.4, 0.06, 8.7], "900 to 1000": [3.3, 0.086, 0.3, 0.07, 8.7], "1000 to 1100": [2.2, 0.086, 0.2, 0.05, 7.1], "1100 to 1200": [0.3, 0.059, 0.0, 0.02, 1.1], "1200 to 1300": [0.1, 0.017, 0.0, 0.02, 0.2]}}, "dielectric_response": {"method": "Perturbation theory in r²SCAN+rVV10 by our DFT code, on a shifted 2×2×2 mesh, with the ions' part from the harmonic modes at Γ. One soft mode can dominate that part in a cell, so these are medians over every cell.", "known_error": "These weren't themselves checked against measurements. In 356 oxide cells both constants were a median 2% above those of a method in VASP, whose static constant erred by about 25% against measured oxides. That one was 1.6 to 1.8 times too high for five of nine films with much La or Zr, and only 0.4 to 0.6 of the four highest measured constants, those of Nb₂O₅, SrTa₂O₆, LaLuO₃ and a bismuth borate.", "electronic_dielectric_constant": 3.78, "static_dielectric_constant": 12.6, "mean_born_charges_e": {"Hf": 4.73, "In": 3.33, "O": -2.01, "Si": 3.4, "Sn": 4.0}}, "run_times": ["r²SCAN+rVV10 relaxation, perturbation theory with a field and Allen–Feldman sums in our DFT code, 6 runs (97 to 102 atoms): 547 to 718 s each on 16 vCPUs (AMD EPYC)."]}